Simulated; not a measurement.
{"material": "amorphous SiO₂/largely crystalline HfO₂ with an oxide layer of 50% Lu and 50% V", "family": "dipole layers between amorphous silica and largely crystalline hafnia", "design": {"dopant": "V", "codopant": "Lu", "share": 50}, "added_cations_1e14_per_cm2": {"Lu": 3.63, "V": 3.63}, "method": "Learned potentials made this structure. NEP89 quenched the two films, and PET-MAD relaxed them, and then, with every mass set to 25 u, melted the middle of the stack at 5000 K, held it at 3200 K for 4.5 ps, cooled it to 1400 K in 9 ps and then to 100 K, and relaxed it. r²SCAN at 500 eV (PAW, Γ point, dipole correction) then relaxed it for up to 12 steps, towards 0.12 eV/Å. Atoms tagged 0 stayed where the potentials put them, and those tagged 2 moved as one body. The undoped stacks' and crystalline oxides' values were calculated beforehand in the DFT code, with the same PAW files. A threshold shift is the vacuum step of a blank, which is the same stack with a layer of HfO₂, less this stack's.", "check_against_measurements": "This method missed its check: for six elements, differences between mean shifts were 0.32 V off, where 0.25 was allowed and predicting no change gives 0.44. That supports a large change's direction, and not its size. The other quantities are unchecked. No measured shift was compared for Lu. No measured shift was compared for V.", "limits": "There is no silicon channel, gate metal or fixed charge, and the layer was put at the interface by hand. The potentials have no explicit long-range electrostatics. PET-MAD's energies favour large dipoles more than r²SCAN's do, so it probably exaggerates differences between layers. The slab's free faces can set its gap. The melt's height is fixed by an assumed volume for each oxide, which the added thickness mostly repeats.", "note": "This is one small glass. Its step scatters from glass to glass by 0.6 to 1.2 V, depending on the layer, so only the mean of many is a prediction. A state's shares are as the DFT code divides it among the atoms, and another division would give other shares.", "zero_of_the_shifts": "The blank only adds HfO₂ to HfO₂, which should shift nothing, yet its vacuum step lies 0.26 ± 0.05 V from that of the stack with no layer, for an unknown cause. So the zero of these shifts is unsure by about that much, and those from the blank were mostly more negative than the measured ones. This layer's mean shift is negative from the blank and positive from the stack with no layer, so the calculation doesn't show which way it moves a threshold.", "threshold_shift_of_all_cells_V": {"mean": -0.132, "standard_error": 0.076, "cells": 128, "mean_from_the_stack_with_no_layer": 0.132}, "r2SCAN": {"vacuum_step_hafnia_less_silica_eV": -1.282, "slab_gap_eV": 2.098, "highest_filled_state_shares": {"O": 0.96, "Si": 0.0, "Hf": 0.04, "Lu": 0.0, "V": 0.0}, "lowest_empty_state_shares": {"O": 0.26, "Si": 0.01, "Hf": 0.0, "Lu": 0.01, "V": 0.71}, "threshold_shift_V": -0.344, "largest_force_left_eV_per_angstrom": 0.083, "dopants": {"Lu": {"effective_coordination_number": 4.95, "oxygen_bond_angstrom": 2.195, "share_of_its_oxygens_on_Si": 0.35, "share_of_its_oxygens_on_Hf": 0.55}, "V": {"effective_coordination_number": 3.84, "oxygen_bond_angstrom": 1.733, "share_of_its_oxygens_on_Si": 0.12, "share_of_its_oxygens_on_Hf": 0.62}}, "Si_O_Si_bridges": 43, "oxygens_on_one_Si": 10, "O_O_bonds": 0}, "structure_from_the_learned_potentials": {"cell_angstrom": [10.5, 10.5, 30.0], "elements": "O Si O O O O O O O O O O O Si Si Si O O Si Si O O O O Si Si O Si Si O Si O Si O O O O Si O Si Si O O O Si O O O O O Si O O O O O O O Si O Si O Si O O Si Si Si Si O O O O Hf O O O Hf O O O Hf O O Hf O O Hf Hf O O Hf O O O O Hf O O O O Hf Hf O Hf O Hf Hf O Hf O O O Hf O O Hf O O Hf O O O Hf Hf O Hf O O O O Hf Hf O O Hf O O O O O Hf O O Lu Lu O O O V O O O O V O O Lu O O Lu V O V O O O O", "tags": "100110001110111100110010000011100110110001111101011010011110000111001100121121222111221122211111122121222221211212221121221121112212211221112221111111111111111111111111", "positions_angstrom": [[8.3, 10.251, 12.154], [8.002, 7.991, 6.295], [7.133, 3.147, 7.666], [7.888, 6.536, 9.649], [0.904, 5.518, 10.794], [8.863, 3.274, 5.758], [6.727, 7.056, 5.908], [1.797, 2.548, 8.745], [0.881, 7.946, 15.965], [4.547, 4.55, 13.17], [1.6, 9.903, 12.233], [3.029, 1.208, 6.831], [2.298, 2.111, 12.493], [7.716, 9.179, 11.156], [9.692, 2.887, 12.0], [2.766, 8.723, 11.889], [7.755, 9.486, 5.633], [6.931, 1.698, 5.409], [4.819, 4.602, 11.586], [8.298, 7.08, 13.121], [6.109, 5.636, 8.041], [7.339, 0.576, 7.769], [10.236, 3.126, 10.514], [2.779, 5.827, 8.646], [5.842, 5.8, 6.454], [6.678, 1.872, 8.536], [9.803, 2.257, 8.214], [6.895, 0.259, 6.21], [4.926, 9.134, 9.76], [10.344, 4.082, 12.868], [0.404, 5.538, 12.346], [10.271, 7.116, 8.426], [10.006, 3.238, 6.895], [8.1, 0.918, 14.758], [5.422, 3.166, 11.133], [5.298, 10.439, 6.213], [5.888, 5.589, 10.871], [6.733, 2.309, 11.474], [10.113, 4.796, 7.341], [2.876, 5.554, 7.047], [8.895, 7.682, 9.084], [7.194, 1.757, 10.037], [8.1, 3.018, 12.009], [6.413, 9.63, 10.27], [1.337, 0.999, 11.879], [10.318, 1.45, 12.562], [8.03, 8.326, 7.879], [3.372, 4.941, 10.945], [1.516, 6.285, 6.462], [0.273, 2.448, 17.098], [6.72, 1.626, 14.203], [4.183, 9.732, 8.378], [6.289, 1.322, 12.682], [0.881, 2.665, 6.246], [4.234, 6.1, 6.323], [9.021, 8.798, 10.219], [3.041, 8.132, 13.363], [3.977, 9.442, 11.06], [2.373, 5.994, 10.232], [3.01, 3.944, 6.853], [10.464, 6.344, 7.002], [6.355, 4.455, 5.638], [4.367, 0.51, 7.416], [9.699, 6.614, 12.466], [0.885, 0.874, 10.3], [6.277, 6.339, 9.494], [2.219, 2.569, 7.165], [7.271, 3.165, 6.053], [0.397, 2.154, 9.422], [5.222, 7.58, 9.424], [9.401, 7.14, 5.996], [5.075, 1.674, 8.319], [2.092, 2.038, 19.006], [9.154, 10.115, 24.163], [6.715, 1.846, 17.852], [3.299, 9.789, 19.829], [5.653, 8.652, 22.77], [7.461, 3.228, 19.199], [2.154, 0.875, 22.583], [2.154, 3.4, 22.772], [7.404, 0.909, 24.539], [9.175, 6.282, 20.434], [1.758, 4.529, 19.555], [8.869, 6.96, 16.673], [7.403, 7.533, 23.06], [3.902, 6.16, 24.531], [1.56, 10.334, 17.422], [0.362, 8.664, 17.742], [2.154, 10.117, 24.165], [3.905, 8.967, 24.591], [9.152, 0.869, 22.58], [7.675, 8.725, 18.484], [7.569, 2.269, 20.889], [3.974, 4.755, 20.721], [0.457, 6.97, 20.946], [9.135, 1.93, 18.886], [4.85, 1.646, 16.98], [3.904, 0.909, 24.535], [2.154, 8.65, 22.772], [9.288, 4.476, 19.537], [5.654, 6.126, 22.578], [2.332, 6.406, 20.284], [3.903, 2.284, 23.064], [9.153, 3.395, 22.775], [5.654, 4.869, 24.16], [7.4, 3.719, 24.59], [3.902, 7.536, 23.062], [3.908, 8.607, 18.32], [7.402, 8.967, 24.587], [0.345, 3.094, 19.127], [7.707, 10.013, 19.903], [0.405, 3.716, 24.59], [2.882, 5.208, 15.56], [5.654, 10.118, 24.163], [9.155, 8.646, 22.772], [0.401, 6.157, 24.54], [9.115, 0.678, 20.529], [3.88, 7.446, 21.016], [9.157, 6.119, 22.579], [2.066, 0.568, 20.449], [2.148, 6.124, 22.581], [3.904, 3.719, 24.589], [0.441, 0.696, 15.192], [2.396, 7.118, 14.986], [0.403, 7.53, 23.065], [5.802, 8.002, 18.929], [5.532, 6.389, 20.337], [7.622, 6.023, 14.153], [0.404, 8.966, 24.591], [7.403, 6.16, 24.531], [5.538, 1.238, 15.19], [2.153, 4.868, 24.163], [7.402, 2.282, 23.065], [0.3, 10.165, 20.015], [0.317, 2.162, 20.919], [0.404, 2.281, 23.064], [5.653, 3.401, 22.769], [1.606, 5.744, 13.412], [8.066, 3.783, 16.736], [3.72, 7.605, 16.433], [5.656, 0.875, 22.583], [9.154, 4.867, 24.163], [0.401, 0.907, 24.535], [6.51, 4.938, 19.383], [2.751, 3.814, 13.856], [9.514, 10.189, 13.774], [3.707, 2.117, 20.88], [5.486, 3.738, 16.188], [7.357, 7.805, 12.023], [1.407, 1.242, 16.444], [6.386, 6.054, 16.214], [3.952, 6.346, 18.828], [6.921, 8.656, 16.474], [2.869, 2.028, 15.949], [7.654, 7.343, 15.707], [4.302, 3.329, 18.393], [4.519, 10.329, 17.491], [8.708, 1.392, 16.82], [7.419, 7.159, 20.88], [9.145, 9.877, 17.431], [4.408, 5.536, 16.968], [6.948, 4.372, 15.621], [1.863, 7.773, 18.761], [3.376, 3.426, 19.814], [9.341, 7.675, 18.969], [7.088, 3.237, 14.303], [2.406, 7.521, 10.823], [8.619, 8.248, 14.27]]}, "structure_after_r2SCAN": {"cell_angstrom": [10.5, 10.5, 30.0], "elements": "O Si O O O O O O O O O O O Si Si Si O O Si Si O O O O Si Si O Si Si O Si O Si O O O O Si O Si Si O O O Si O O O O O Si O O O O O O O Si O Si O Si O O Si Si Si Si O O O O Hf O O O Hf O O O Hf O O Hf O O Hf Hf O O Hf O O O O Hf O O O O Hf Hf O Hf O Hf Hf O Hf O O O Hf O O Hf O O Hf O O O Hf Hf O Hf O O O O Hf Hf O O Hf O O O O O Hf O O Lu Lu O O O V O O O O V O O Lu O O Lu V O V O O O O", "tags": "100110001110111100110010000011100110110001111101011010011110000111001100121121222111221122211111122121222221211212221121221121112212211221112221111111111111111111111111", "positions_angstrom": [[8.291, 10.3, 12.112], [8.002, 7.991, 6.295], [7.133, 3.147, 7.666], [7.897, 6.528, 9.649], [0.865, 5.595, 10.763], [8.863, 3.274, 5.758], [6.727, 7.056, 5.908], [1.797, 2.548, 8.745], [0.738, 8.241, 15.743], [4.536, 4.58, 13.151], [1.619, 9.964, 12.202], [3.029, 1.208, 6.831], [2.252, 2.187, 12.474], [7.705, 9.232, 11.111], [9.677, 2.952, 11.966], [2.77, 8.786, 11.838], [7.755, 9.486, 5.633], [6.931, 1.698, 5.409], [4.786, 4.637, 11.565], [8.208, 7.133, 13.053], [6.109, 5.636, 8.041], [7.339, 0.576, 7.769], [10.252, 3.188, 10.491], [2.779, 5.827, 8.646], [5.842, 5.8, 6.454], [6.678, 1.872, 8.536], [9.803, 2.257, 8.214], [6.895, 0.259, 6.21], [4.944, 9.158, 9.743], [10.321, 4.15, 12.845], [0.346, 5.616, 12.306], [10.271, 7.116, 8.426], [10.006, 3.238, 6.895], [7.991, 1.005, 14.704], [5.399, 3.216, 11.073], [5.298, 10.439, 6.213], [5.863, 5.628, 10.87], [6.721, 2.38, 11.43], [10.113, 4.796, 7.341], [2.876, 5.554, 7.047], [8.895, 7.682, 9.084], [7.212, 1.792, 10.025], [8.085, 3.101, 11.964], [6.421, 9.697, 10.214], [1.31, 1.052, 11.871], [10.277, 1.509, 12.524], [8.03, 8.326, 7.879], [3.325, 4.996, 10.969], [1.516, 6.285, 6.462], [0.086, 2.671, 16.925], [6.634, 1.736, 14.14], [4.183, 9.732, 8.378], [6.258, 1.389, 12.621], [0.881, 2.665, 6.246], [4.234, 6.1, 6.323], [9.019, 8.811, 10.206], [3.072, 8.189, 13.299], [3.999, 9.488, 11.035], [2.349, 6.046, 10.218], [3.01, 3.944, 6.853], [10.464, 6.344, 7.002], [6.355, 4.455, 5.638], [4.367, 0.51, 7.416], [9.611, 6.66, 12.413], [0.846, 0.896, 10.297], [6.282, 6.354, 9.488], [2.219, 2.569, 7.165], [7.271, 3.165, 6.053], [0.391, 2.178, 9.417], [5.25, 7.608, 9.415], [9.401, 7.14, 5.996], [5.075, 1.674, 8.319], [1.907, 2.352, 18.825], [8.954, 10.481, 24.014], [6.556, 2.14, 17.741], [3.07, 10.105, 19.677], [5.454, 9.017, 22.62], [7.296, 3.588, 19.046], [1.954, 1.24, 22.434], [1.954, 3.765, 22.622], [7.204, 1.274, 24.39], [8.987, 6.604, 20.293], [1.582, 4.849, 19.383], [8.85, 7.108, 16.548], [7.203, 7.899, 22.91], [3.702, 6.525, 24.381], [1.381, 10.577, 17.332], [0.158, 8.891, 17.534], [1.954, 10.482, 24.015], [3.705, 9.333, 24.441], [8.952, 1.234, 22.431], [7.483, 9.037, 18.431], [7.38, 2.659, 20.745], [3.768, 5.064, 20.59], [0.255, 7.295, 20.802], [8.963, 2.268, 18.753], [4.707, 1.91, 16.872], [3.704, 1.275, 24.385], [1.954, 9.015, 22.623], [9.112, 4.817, 19.373], [5.454, 6.491, 22.429], [2.128, 6.72, 20.149], [3.704, 2.65, 22.914], [8.954, 3.76, 22.625], [5.454, 5.234, 24.01], [7.201, 4.085, 24.44], [3.702, 7.901, 22.912], [3.706, 8.893, 18.196], [7.203, 9.333, 24.437], [0.172, 3.424, 18.947], [7.517, 10.39, 19.774], [0.205, 4.082, 24.44], [2.784, 5.399, 15.52], [5.455, 10.483, 24.014], [8.955, 9.012, 22.622], [0.201, 6.523, 24.39], [8.935, 1.046, 20.398], [3.674, 7.78, 20.865], [8.957, 6.484, 22.429], [1.871, 0.902, 20.306], [1.948, 6.489, 22.431], [3.704, 4.084, 24.44], [0.436, 0.902, 15.038], [2.289, 7.292, 14.905], [0.203, 7.895, 22.915], [5.601, 8.328, 18.816], [5.338, 6.726, 20.209], [7.531, 6.082, 14.091], [0.204, 9.331, 24.442], [7.203, 6.526, 24.382], [5.421, 1.425, 15.114], [1.953, 5.233, 24.013], [7.203, 2.647, 22.916], [0.095, 10.513, 19.961], [0.135, 2.547, 20.759], [0.204, 2.647, 22.914], [5.454, 3.767, 22.62], [1.531, 5.879, 13.364], [7.927, 4.063, 16.634], [3.579, 7.836, 16.336], [5.456, 1.241, 22.433], [8.954, 5.232, 24.014], [0.202, 1.272, 24.386], [6.301, 5.277, 19.221], [2.694, 3.925, 13.856], [9.439, 10.276, 13.783], [3.493, 2.456, 20.728], [5.356, 3.972, 16.01], [7.276, 7.866, 11.956], [1.276, 1.485, 16.344], [6.29, 6.27, 16.127], [3.761, 6.658, 18.716], [6.88, 8.835, 16.395], [2.748, 2.29, 15.852], [7.58, 7.496, 15.647], [4.147, 3.647, 18.248], [4.368, 10.603, 17.385], [8.519, 1.671, 16.728], [7.236, 7.511, 20.717], [8.985, 10.157, 17.312], [4.32, 5.77, 16.908], [6.841, 4.583, 15.457], [1.641, 8.048, 18.597], [3.185, 3.756, 19.65], [9.149, 7.985, 18.836], [7.047, 3.334, 14.242], [2.395, 7.588, 10.769], [8.518, 8.318, 14.179]]}, "run_times": ["melt and quench of 2 cells with the learned potential PET-MAD, 64 runs (168 atoms): 2,407 to 5,410 s each on 4 vCPUs (AMD EPYC, Intel Xeon).", "r²SCAN relaxation, 128 runs (168 atoms): 108 to 1,601 s each on 16 vCPUs (AMD EPYC, Intel Xeon).", "HSE06 single point, 4 runs (168 atoms): 664 to 1,218 s each on 16 vCPUs (AMD EPYC, Intel Xeon)."]}